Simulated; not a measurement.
{"step": "TiH(NH2)Cl* → Ti(NH2)Cl* + H*", "face": "TiN(100)", "about": "Part of a network of reactions for the thermal atomic layer deposition of TiN on itself. The slab was cut from the crystal at rev-vdW-DF2's lattice (a = 4.230 Å), and is 6.4 Å thick, with its lowest 50% of atoms held and N and Ti outermost. In rev-vdW-DF2 it had the lowest surface energy of 6 endings with the film's own formula, of 6 low-index faces that aren't polar, each in its smallest cell. In rev-vdW-DF2's tests of this slab with Cl, CO and an adatom, a finer k-mesh than the energies' moved an energy of adsorption by up to 0.03 eV (1.4%), a wider cell (where the site was the same) by 0.010 eV (0.5%), and more held layers by 0.12 eV (6.2%), where the percentages are of those energies' mean size. Its low work function can bring the program's warning of density in the vacuum, but 7.5 Å more vacuum moved the energies of NH₃, NH₂ and Br by under 0.001 eV (0.1% of their binding). Vibrations are taken on a rigid slab, so by the reduced mass the stretch of a bond to one of its N, other than H's, can be a quarter or more too low.", "method": "Plane-wave PAW DFT in our DFT code. rev-vdW-DF2 made the structures and vibrations, from starts that learned potentials proposed, and r²SCAN+rVV10, optB88-vdW and RPBE are single points on those structures. optB88-vdW is close kin to rev-vdW-DF2, so their agreement shows little, and RPBE has no dispersion, so it binds large fragments too weakly. A star marks what is adsorbed. Each fragment is alone in its cell on a clean face, where a film that grows is crowded and rough. Energies are electronic, with no zero-point energy unless they say so. The slab is Ti48N48, with its lowest 48 atoms held, in a cell of 1.07 nm² by 22.5 Å, with a dipole correction. Its k-mesh is 2×2 shifted for structures and 3×3 for energies, which are extrapolated from a Gaussian smearing of 0.2 eV. Each energy had a search for lower electronic states. rev-vdW-DF2's also tested for a magnet, and the other methods have spin only where it found one. Wavenumbers are with the slab held still, so by the reduced mass the stretch of a bond to one of its atoms is too low, by up to about half where that atom is much the lighter. Reactants and products are each at their lowest found, and apart, from runs that aren't among those timed here. Atoms count as bonded within 1.22 times the sum of their covalent radii plus 0.1 Å, and hollows of different stacking aren't told apart.", "search": "The learned potential PET-MAD began 18 scans and 40 guesses with the bonds half made, and refined the lowest, which it also tried at 24 other places. Another learned potential climbed from 32 copies of the lowest tops. DFT tried 1 of the lowest paths, and a lower one may exist. Moves between sites and conformers are taken to be faster than the step. One calculator jumped between all these structures, which is the likely cause of any warning on its trajectory's energy.", "known_errors": ["Against 15 barriers of small molecules on Ru, Rh, Ir and NiAl, derived from measurements (three are those of functionals that match molecular beams, one of them RPBE), the mean absolute error was 0.41 eV (46% of the mean size) in rev-vdW-DF2, 0.50 (55%) in r²SCAN+rVV10, 0.35 (39%) in optB88-vdW and 0.16 (18%) in RPBE. On average rev-vdW-DF2 put the 7 from the gas 0.56 eV (77%) too low, the 5 splittings on the surface 0.29 eV (31%) too low and the 3 recombinations 0.28 eV (22%) too high. In rev-vdW-DF2, 29 differences between them of over 0.2 eV (0.87 on average) were 58% off, and 86% had the right sign. So rev-vdW-DF2 missed our pass mark (0.2 eV and 25%, with differences under 50% off and 85% right in sign). RPBE met it. Trends between faces are barely tested. No measured case had a halogen, a precursor or a large ligand, or was on Mo or a silicide.", "In all 26 whole reactions that were checked against tabulated enthalpies (of metal halides, carbonyls and RuO₄), all four methods put the way from the gaseous precursor to the film too far uphill, by a mean 1.6 to 1.9 eV a molecule (47% to 57% of the mean size). Their spread doesn't show this error, and how it's shared among the steps is unknown.", "A random 162 steps were searched again on PET-MAD alone, about three times as hard and from another seed. In rev-vdW-DF2 its top was over 0.1 eV lower (about 14% of a typical barrier) in 24, and that much higher in 11. Only 10 of the lower ones were converged saddles that lead to the products, and those were at most 0.5 eV lower.", "As a test of the program alone, VASP made r²SCAN+rVV10 single points on the same structures for 1099 steps of smaller fragments without spin. Its barriers differed from our DFT code's by a mean 0.004 eV (0.6% of their mean size), and by at most 0.03."], "outcome": "The top is a saddle that was converged on DFT's forces, with a negative curvature along its mode. DFT relaxations from its two sides gave the structures before and after it. Those could stop at 0.05 eV/Å, so either may be a shelf and no true minimum.", "top_above_the_reactants_eV": {"rev-vdW-DF2": 1.23, "r²SCAN+rVV10": 1.22, "optB88-vdW": 1.21, "RPBE": 1.26, "range": "0.05 eV, 4% of their mean size (0.02 eV without RPBE)"}, "reaction_energy_eV": {"rev-vdW-DF2": 0.88, "r²SCAN+rVV10": 0.79, "optB88-vdW": 0.82, "RPBE": 0.83, "range": "0.09 eV, 11% of their mean size (0.09 eV without RPBE)", "signs": "agree"}, "rates": {"about": "By transition-state theory, at kT/h over the highest in free energy of the top and the two sides, with no tunnelling, diffusion or count of equivalent paths. Where two fragments meet, a constant is per site, and is to be multiplied by both coverages. The adsorbate's atoms vibrate harmonically on a rigid slab, with imaginary modes and those under 50 cm⁻¹ raised to that, which understates the entropy of what is loosely bound.", "°C": [200, 300, 400], "forward": {"rev-vdW-DF2_zero_point_change_to_the_top_eV": -0.08, "rev-vdW-DF2_prefactor_over_the_top_at_300_°C_per_s": "9.2e+12", "log10_rate_constant_per_s": {"rev-vdW-DF2": [0.6, 2.8, 4.4], "r²SCAN+rVV10": [0.7, 2.9, 4.5], "optB88-vdW": [0.8, 3.0, 4.5], "RPBE": [0.3, 2.5, 4.1], "range": [0.5, 0.5, 0.4], "range_without_RPBE": [0.2, 0.2, 0.1]}}, "backward": {"rev-vdW-DF2_zero_point_change_to_the_top_eV": -0.04, "rev-vdW-DF2_prefactor_over_the_top_at_300_°C_per_s": "6.9e+12", "log10_rate_constant_per_s": {"rev-vdW-DF2": [9.5, 10.1, 10.5], "r²SCAN+rVV10": [8.6, 9.4, 9.9], "optB88-vdW": [9.1, 9.8, 10.2], "RPBE": [8.6, 9.4, 9.9], "range": [0.9, 0.7, 0.6], "range_without_RPBE": [0.9, 0.7, 0.6]}}}, "in_rev-vdW-DF2": {"apart": {"TiH(NH2)Cl*": "Ti to 1 N and 4 Ti; Cl to 1 Ti; H to 1 Ti; N to 1 Ti", "Ti(NH2)Cl*": "Ti to 1 N and 4 Ti; Cl to 1 Ti; N to 1 Ti", "H*": "H to 1 Ti"}, "along_the_path": {"before": {"eV_against_the_top_on_the_structures_mesh": -1.27, "parting_Ti1–H3_Å": 1.8, "bonded": "Ti to 1 N and 4 Ti; Cl to 1 Ti; H to 1 Ti; N to 1 Ti"}, "top": {"eV_against_the_top_on_the_structures_mesh": 0.0, "parting_Ti1–H3_Å": 3.49, "bonded": "Ti to 1 N and 4 Ti; Cl to 1 Ti; H to 2 Ti; N to 1 Ti"}, "after": {"eV_against_the_top_on_the_structures_mesh": -0.34, "parting_Ti1–H3_Å": 4.69, "bonded": "Ti to 1 N and 4 Ti; Cl to 1 Ti; H to 1 Ti; N to 1 Ti"}}, "at_the_top": {"bonds_to_the_slab_Å": {"Ti1–N(s)": [1.88], "Ti1–Ti(s)": [2.9, 2.94, 2.94, 2.97], "Cl2–Ti(s)": [2.67], "H3–Ti(s)": [2.01, 2.13], "N4–Ti(s)": [2.23]}, "own_bonds_Å": {"Ti1–Cl2": 2.32, "Ti1–N4": 2.02, "N4–H5": 1.02, "N4–H6": 1.03}, "bader_charge_e": -0.51, "bader_charges_e": {"Ti1": 1.27, "Cl2": -0.7, "H3": -0.48, "N4": -1.29, "H5": 0.35, "H6": 0.36}, "work_function_eV": {"clean": 3.17, "with_it": 3.58}, "d_band_centre_of_the_bonded_atoms_when_clean_eV": 0.79, "largest_move_of_a_slab_atom_Å": 0.23, "wavenumbers_cm-1": "249i 75 102 113 130 147 293 299 395 437 552 581 619 801 947 1446 3351 3439", "structure_Å": "Ti1 0.00 0.00 1.89; Cl2 2.16 0.45 2.61; H3 -1.76 2.99 1.52; N4 -1.96 -0.35 2.19; H5 -2.27 -1.23 2.62; H6 -2.51 0.42 2.58; Ti(s) 0.47 -2.14 -0.08; Ti(s) -0.47 2.22 0.02; Ti(s) 2.19 0.47 -0.06; Ti(s) -2.13 -0.42 -0.03; N(s) 0.03 0.04 0.01; Ti(s) -2.83 3.73 -0.02"}}, "run_times": ["a search for a fragment's poses with the learned potential PET-MAD (102 atoms): 615 s on 16 vCPUs (Intel Xeon).", "a search for a step's saddles with the learned potential PET-MAD (102 atoms): 616 s on 16 vCPUs (AMD EPYC).", "rev-vdW-DF2 search for a saddle and its ends in our DFT code, with the learned potential PET-MAD choosing the steps (102 atoms): 528 s on 16 vCPUs (AMD EPYC).", "rev-vdW-DF2 relaxation of a slab in our DFT code (96 atoms): 72 s on 16 vCPUs (Intel Xeon).", "rev-vdW-DF2 single point on a slab in our DFT code, with a search for lower electronic states, 3 runs (96 to 102 atoms): 50 to 502 s each on 16 vCPUs (AMD EPYC, Intel Xeon).", "r²SCAN+rVV10 single point on a slab in our DFT code, with a search for lower electronic states, 2 runs (96 to 102 atoms): 131 to 194 s each on 16 vCPUs (AMD EPYC).", "optB88-vdW single point on a slab in our DFT code, with a search for lower electronic states, 2 runs (96 to 102 atoms): 84 to 105 s each on 16 vCPUs (AMD EPYC, Intel Xeon).", "RPBE single point on a slab in our DFT code, with a search for lower electronic states, 2 runs (96 to 102 atoms): 47 to 66 s each on 16 vCPUs (AMD EPYC, Intel Xeon).", "searches for saddles and their ends with a learned potential, and not DFT (102 atoms): 20 s on one shared H100.", "rev-vdW-DF2 force constants of an adsorbate by finite differences in our DFT code (102 atoms): 433 s on 16 vCPUs (AMD EPYC)."]}